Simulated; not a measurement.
{"formula": "PtO2", "space_group": "Cmce", "property": "Bader charges", "method": {"name": "r²SCAN+rVV10, with Bader's analysis of the density", "program": "our DFT code", "known_error": "In our tests on over 100 crystals, our DFT code's and VASP's mean charges of an element differed by 0.01 e in the median, and by about 0.3 e at most, in perchlorates, where our DFT code's match a calculation with all the electrons."}, "notes": ["A Bader charge is not an oxidation state: in a salt it's usually smaller, and in an alloy it also counts how the atoms share the space.", "Our own script averages the atoms' charges, and gives any maximum of the density on a bond between two like atoms of a non-metal or metalloid to those atoms.", "The values leave out spin–orbit coupling.", "The remaining notes are on the crystal's structure and ground state.", "In our tests on compounds of Rh, Ir, Pd, Pt or Au with oxygen or a halogen, the gap in r²SCAN+rVV10 was typically 30 to 50% narrower than HSE06's, which may itself be too wide."], "caution": "The crystal's structure or ground state is in some doubt; see the notes after the results.", "structure": {"cell": {"a": 3.129, "b": 5.376, "c": 8.458}, "sites": [["Pt", "4a", 0, 0, 0], ["O", "8f", 0, 0.1656, 0.3895]], "relaxed_in": "r²SCAN+rVV10", "starting_structure": "a calculated one from the Alexandria database"}, "values": {"mean_charges_e": {"Pt": 1.6, "O": -0.8}, "mean_basin_volumes_Å3": {"Pt": 13.3, "O": 11.1}}, "ground_state": {"method": "r²SCAN+rVV10", "program": "our DFT code", "energy_above_hull_meV_per_atom": 83, "magnetic_order": "none"}, "notes_on_the_results": {"notes": ["The remaining notes are on the crystal's structure and ground state.", "The crystal's relaxation moved far from the starting structure.", "The crystal's relaxation began in space group C2/c with 6 atoms in the primitive cell, and ended within 0.03 Å of the higher symmetry of space group Cmce.", "The crystal lies 83 meV per atom above another structure of this formula, a measured one (COD 1530633) in space group Pnnm."]}, "run_times": {"this_property": ["Our DFT code, r²SCAN+rVV10 single point with Bader charges (6 atoms, 576 k-points): 19 s on 4 vCPUs (Intel Xeon)."]}}